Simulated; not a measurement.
{"film": "Mo", "face": "Mo(321)", "precursor": "MoO2I2", "co_reactants": ["H2"], "about": "A calculated cycle of thermal atomic layer deposition (ALD), in growth on one face of the film itself, so it says nothing of nucleation on another material. Its values are calculated, and use a measurement only where they say so. The precursor and the process may never have been tried, and volatility wasn't calculated. * marks an adsorbed species, (g) a gas and (s) a solid. Formulas show which atoms are joined, and no multiple bonds.", "caveat": "In rev-vdW-DF2's tests of this slab with Cl, CO and an adatom, a finer k-mesh than the energies' moved an energy of adsorption by up to 0.02 eV (0.9%), a wider cell (where the site was the same) by 0.010 eV (0.5%), and more held layers by 0.007 eV (0.4%), where the percentages are of those energies' mean size.", "series": ["Thermal ALD on Mo(321) with H2, in which the metal's precursor changes", "Thermal ALD on Mo(321) from MoO2I2, in which the co-reactant changes", "Thermal ALD from MoO2I2 and H2, in which the film or its face changes"], "conditions": "MoO2I2 at 10 Pa for 2 s, then H2 at 100 Pa for 10 s, each followed by 5 s in vacuum.", "method": {"slab": "The slab was cut from the crystal at rev-vdW-DF2's lattice (a = 3.149 Å), and is 8.2 Å thick, with its lowest 45% of atoms held. It has narrow (110) terraces, between close-packed steps.", "dft": "Plane-wave PAW DFT in our DFT code. Each adsorbed fragment and each step was calculated alone on a slab about 11 to 14 Å wide. Learned potentials proposed poses and paths, and rev-vdW-DF2 gave the structures and the adsorbates' harmonic vibrations. r²SCAN+rVV10, optB88-vdW and RPBE are single points on those. optB88-vdW is close kin to rev-vdW-DF2, so their agreement shows little. RPBE has no dispersion, and can leave a molecule unbound on those structures, which acts as a false barrier to its landing, so its kinetics means little for bulky precursors.", "network": "The steps were listed by rule: the loss of each ligand, the scissions of small fragments, chosen transfers of H and of ligands, and the ways to volatile products. A step outside that list may be faster. A metal complex or silane that any of our cycles doses is taken only in the pose in which it lands, even where a step makes it on the face. Some have a form that is lower by 0.2 to about 2 eV, so such a step can be far too slow.", "rates": "Harmonic transition-state theory, on the adsorbates' own modes less a saddle's lowest, with those under 50 cm⁻¹ raised to that, and ideal gases with their full entropy. There's no tunnelling, and equivalent paths count once. Diffusion and a molecule's landing in its adsorbed state are assumed to have no barrier. An atom joins or leaves a solid, with no barrier, as a bare adatom. On a flat face a lone one usually lies well above the solid, so the last ligand may leave more easily at a real step or island. A metal atom can also do so with one of the face's O, as at a kink, and in a further run with one halogen. Either can give etching, which may or may not be real. Where DFT's layers of a compound film's own elements, or of Al or Zn, gather into islands, atoms also pass straight between those and the solids, which can speed etching as well as growth, though a step's values are a lone adatom's. Other atoms first have to leave theirs.", "simulation": "Our own mean-field rate equations, with 15 sites a nm² and nothing fitted to measurements, ran from the clean face for up to 100 cycles. Residues can go on building up for thousands, so even a growth that isn't marked as still changing may later fall, or stop. By-products never return, one with a metal, Si or B but no C or H leaves no faster than its vapour pressure in that functional allows (where it isn't also a reactant, and the calculated solids and 100 Pa of O2 can make it up; RPBE's is often many powers of ten above the others', and can give false etching), and the face keeps its structure. In a cycle, residues stay on top and block the face, and a solid that their chemical potentials favour is only noted. The precursor was also run by itself, on the steps that all its cycles on this face share, and once more with its metal's carbides, nitrides, oxides and phosphides free to grow and one atomic layer of the film within reach. Any carbon of its own can also become graphite, with no barrier, in a third such run, and in no other. In those three its own O, and its N except on a nitride, are crowded as its other fragments are. No other solid has a surface of its own, so the model can miss the growth of an oxide that ends a real window. The cycles ended sooner only where they repeated exactly, or were very slow to integrate. Any others are marked as still changing if their deposit varied by over 5% plus 0.005 atoms a nm² in the last 30, unless they swing. A swing's mean can depend on the time steps. Bare foreign adatoms that are under 1e-20 a site name no solid, unless the face also holds islands of them, or bare carbon chains. A gas whose solids weren't calculated is assumed to have another halide's vapour pressure: MoOI4 takes MoOBr4's. In rev-vdW-DF2 at 300 °C, 37 pairs of one metal's like chlorides, bromides and iodides, of which at least one was under 100 Pa, differed by a mean 0.8 powers of ten (6% of the free energy of vaporisation), and Mo's and Rh's fluorides by up to 4.", "crowding": "A fragment's binding weakens as in DFT's layers of it, or of one with the same two or more atoms other than H, and steeply beyond the densest, which a small cell can make too sharp for a large ligand. Any other, and NH3, is raised by the layer's spreading pressure times its van der Waals footprint, and if it's volatile by at most its binding. Any attraction in DFT's layers is left out, unless single atoms gather into islands. A gas with a calculated vapour pressure counts as volatile above 1e-4 Pa, a sharp switch that can itself start or stop the growth. Only this cycle's own layers lend their curves, so another cycle on this face may crowd the same fragment differently. A molecule that may lie on top of the layer takes almost no room, so one that evaporates slowly can pile up past a layer. A metal complex's saddle is raised as its reactants are, and any other by the mean of its two sides. There are no hydrogen bonds between unlike species, so NH3 and H2O are hindered too much. In 5678 of our rev-vdW-DF2 calculations of a fragment or a saddle in a layer of another, made after this rule was chosen, the mean rise was 0.52 eV, and 0.80 eV by this rule, whose mean error was 0.50 eV (77% of the rises' mean size). 40% of those layers were of O, CO, Cl or F, and 75% on pure metals. A full layer can jam, since a step's products need their whole size in it, which can give a false lack of growth. Growth can be very sensitive to those sizes: making one residue 7% smaller cut one cycle's a hundredfold, and giving fragments that differ only in H their own sizes, in place of one, moved some onsets by over 200 K, in several functionals alike. The model also assumes that H crowds only H, that bare metal atoms crowd only each other, that a co-reactant's own O, N, halogen, Si, B, Al or Zn species crowd only each other (but for O beside a halide or oxide precursor), and that all the rest crowd each other. In DFT's layers those groups do crowd each other. The assumption stands in for a real layer's defects and for reactions on top of it, so the groups' amounts can add up to more than a real face holds. One further run has a single group."}, "checks_against_measurements": ["This model missed our pass mark against published processes (70% of each outcome right, and temperatures within 50 K, better than guessing their median and 75% in order). So did an earlier version, whose cases guided its changes. It ran at its own doses, on flat faces, and is fitted to no case, but wasn't built blind to any. Growth counted, self-limited or not, at any temperature that the paper tried, unless one foreign solid stayed favoured. The figures are rev-vdW-DF2's. Its new cases are too few for a pass. Of 6 processes that grew the metal, it grew it in 3, but all of those are just old cases with one more dose. In 6 that grew an oxide or a nitride, it grew no metal, but nothing else either. For 7 precursors, its temperatures of decomposition were a mean 219 K from the published ones (42% of the absolute temperature; +162 K with its sign), or 120 K (23%; +40 K) if their carbon can become graphite, against 85 K for guessing their median. Many of the published ones are only upper bounds, and one is disputed. On the old cases, which are no test of the changes, it grew the metal in 19 of the 24 that did (RPBE in 4, and rev-vdW-DF2 in 2 if every adsorbate crowds every other), and wrongly in 3 of the 11 that didn't. It was off by 78 K (16%; +58 K) in 18 lowest reported temperatures of growth, against 47 K for guessing, and by 267 K (50%; +255 K) in 8 of decomposition, or 126 K (24%; +37 K) with graphite, against 86 K. Temperatures outside 50 to 650 °C count as those ends, and without graphite 9 of the 15 precursors didn't decompose below 650 °C. Most of the processes that grew the metal burn the ligands of Ru, Rh or Ir, and none confirms the model's growth from a chloride, or of a silicide or an aluminide.", "Against the tabulated enthalpies of 26 whole reactions of 12 precursors (halides, carbonyls and RuO₄), for each molecule of precursor, the mean absolute error was 1.57 eV (47% of the mean size) in rev-vdW-DF2, 1.59 (47%) in r²SCAN+rVV10, 1.94 (57%) in optB88-vdW and 1.76 (52%) in RPBE. Every one was too far uphill in every method, so the methods' spread doesn't show this error. VASP repeated three of them in all but RPBE, and was a further 0.05 to 0.36 eV uphill (2% to 13% of the error). In rev-vdW-DF2, 93 differences between them of over 0.3 eV (5.1 on average) were 15% off, and 95% had the right sign. So rev-vdW-DF2 missed our pass mark (0.5 eV and 15%). For 3 that burn two precursors' ligands, the mean absolute error was 5.53 eV (8.9% of the mean size) in rev-vdW-DF2, 4.46 (7.1%) in r²SCAN+rVV10, 5.67 (9.1%) in optB88-vdW and 4.88 (7.8%) in RPBE. So rev-vdW-DF2 missed our pass mark (the same).", "Against 15 barriers of small molecules on Ru, Rh, Ir and NiAl, derived from measurements (three are those of functionals that match molecular beams, one of them RPBE), the mean absolute error was 0.41 eV (46% of the mean size) in rev-vdW-DF2, 0.50 (55%) in r²SCAN+rVV10, 0.35 (39%) in optB88-vdW and 0.16 (18%) in RPBE. On average rev-vdW-DF2 put the 7 from the gas 0.56 eV (77%) too low, the 5 splittings on the surface 0.29 eV (31%) too low and the 3 recombinations 0.28 eV (22%) too high. In rev-vdW-DF2, 29 differences between them of over 0.2 eV (0.87 on average) were 58% off, and 86% had the right sign. So rev-vdW-DF2 missed our pass mark (0.2 eV and 25%, with differences under 50% off and 85% right in sign). RPBE met it. Trends between faces are barely tested. No measured case had a halogen, a precursor or a large ligand, or was on Mo or a silicide.", "Against 9 binding energies of H, O and small molecules on Ru, Rh and Ir, derived from measurements, the mean absolute error was 0.33 eV (29% of the mean size) in rev-vdW-DF2, 0.49 (43%) in r²SCAN+rVV10, 0.33 (29%) in optB88-vdW and 0.29 (25%) in RPBE. In rev-vdW-DF2, all of them were too strong. RPBE's error is mostly that of NH₃ and two alkanes, which it binds too weakly or not at all. In rev-vdW-DF2, 7 differences between them of over 0.2 eV (0.61 on average) were 25% off, and 100% had the right sign. So rev-vdW-DF2 missed our pass mark (0.2 eV and 25%, with differences under 50% off and 85% right in sign). Trends between faces are barely tested. No measured case had a halogen, a precursor or a large ligand, or was on Mo or a compound."], "this_network": {"fragments": 26, "steps": {"with a saddle": 31, "with no saddle on their lowest proposed path": 4, "with an estimated top": 5, "dropped, since a fragment of theirs falls apart by itself": 1, "left out for want of a value": 1}, "layers": 4, "left_out": ["H2* + I* → HI* + H*"]}, "how_steps_are_given": "Each functional's list is the reaction energy and the barrier (electronic, in eV), and log10 of the rate constant per second at 200, 300 and 400 °C. All are for the bare face, and count from reactants that lie apart, so crowding changes them. A rate is the constant times each reactant's coverage, and a landing's is for one site at its dose's pressure. The bonds and the prefactor are rev-vdW-DF2's, and the prefactor goes with the electronic barrier at 300 °C. The lists of fastest steps rank only scissions, chosen transfers and desorption, and not additions or most other reverse steps, which may be faster.", "cycle": {"simulation": "rev-vdW-DF2's at 450 °C", "outcome": "self-limited growth, with solid MoO2 favoured", "its last cycle's balance for each Mo atom, to two figures, without traces but with side reactions, which an endless supply of gas can make huge": "1.1 MoO2I2(g) + 2.1 H2(g) → Mo(s) + 0.059 MoOI2(g) + 0.83 I2(g) + 2.1 H2O(g) + 0.3 I(g)", "doubt": "For its gases to leave at 450 °C, the model's crowding has to weaken their binding: I2's by at least 2.9 eV and I's by at least 1.6 eV. On a real face they may stay, or react in another way.", "route": "One closed route along that cycle's net flows, for one unit of Mo. Others run beside it, so its net reaction needn't be the balance.", "net": {"reaction": "MoO2I2(g) + 2 H2(g) → Mo(s) + I2(g) + 2 H2O(g)", "electronic energy, and free energy at 200, 300 and 400 °C with each gas at 1 bar, in eV": {"rev-vdW-DF2": [0.59, 0.87, 0.86, 0.85], "r²SCAN+rVV10": [0.51, 0.79, 0.77, 0.77], "optB88-vdW": [0.87, 1.15, 1.13, 1.13], "RPBE": [0.9, 1.18, 1.17, 1.16]}, "agreement": "The functionals agree on the sign at 300 °C, where they differ by up to 0.40 eV, or 41% of its mean size.", "by_other_methods": {"about": "Enthalpy at 298 K, partly from measurement. The gases and the solid's free atoms are in each method, in Gaussians, with rev-vdW-DF2's vibrations. The atoms condense by their elements' measured enthalpies of sublimation (CRC Handbook, 2000), and a compound forms from its elements in rev-vdW-DF2. It has no spin–orbit coupling, whose lowering of a heavy atom would put deposition further downhill. No rate or simulation uses it. Against the tabulated enthalpies of 12 reductions of gaseous halides and oxides by H₂, the mean absolute error was 0.46 eV (20% of the mean size) in ωB97M-V, 0.55 (23%) in ωB97M(2) and 0.35 (15%) in CCSD(T). So ωB97M-V missed our pass mark (0.5 eV and 15%). On the 26 reactions by which the slabs' methods were checked, the mean absolute error was 0.72 eV (21% of the mean size) in ωB97M-V, 0.85 (25%) in ωB97M(2) and 0.32 (9.4%) in CCSD(T). On the 3 that burn ligands, the mean absolute error was 1.68 eV (2.7% of the mean size) in ωB97M-V, 1.68 (2.7%) in ωB97M(2) and 0.32 (2.1%) in CCSD(T) (on the 1 that gave a value). No scored case had Rh or Ir.", "enthalpy_at_25_°C_eV": {"CCSD(T)": -0.32, "ωB97M-V": -1.05, "ωB97M(2)": 0.18}}}, "doses": [{"dose": "MoO2I2", "sum": "MoO2I2(g) → Mo(s) + I2(g) + 2 O*", "steps": [{"step": "MoO2I2(g) → MoO2I2*", "rev-vdW-DF2": [-7.06, 0.0, 3.6, 3.6, 3.5], "r²SCAN+rVV10": [-7.81, 0.0, 3.6, 3.6, 3.5], "optB88-vdW": [-6.9, 0.0, 3.6, 3.6, 3.5], "RPBE": [-4.81, 0.0, 3.6, 3.6, 3.5]}, {"step": "MoO2I2* → MoO2I* + I*, with no saddle by assumption", "note": "Many starts of MoO2I2* fell apart as they relaxed on the learned potential PET-MAD, so the simulation lets it split and rejoin with no saddle, beside any path that has one. DFT didn't test that.", "reaction_energy_eV": {"rev-vdW-DF2": -0.19, "r²SCAN+rVV10": -0.22, "optB88-vdW": -0.2, "RPBE": -0.24}}, {"step": "MoO2I* → MoO2* + I*", "rev-vdW-DF2": [-0.94, 0.13, 10.8, 11.1, 11.2], "r²SCAN+rVV10": [-0.99, 0.1, 11.1, 11.3, 11.4], "optB88-vdW": [-0.94, 0.13, 10.8, 11.1, 11.2], "RPBE": [-1.11, 0.1, 11.2, 11.3, 11.5], "bonds_at_the_saddle": "Mo–I 3.26 Å", "log10_prefactor": 12.2}, {"step": "MoO2* → MoO* + O*", "rev-vdW-DF2": [0.12, 0.96, 3.1, 4.9, 6.2], "r²SCAN+rVV10": [0.07, 0.96, 3.2, 4.9, 6.2], "optB88-vdW": [0.12, 0.91, 3.6, 5.3, 6.5], "RPBE": [0.03, 0.9, 3.7, 5.4, 6.6], "bonds_at_the_saddle": "Mo–O 2.34 Å", "log10_prefactor": 13.3}, {"step": "MoO* → Mo(s) + O*, as at a kink, with no saddle by assumption", "reaction_energy_eV": {"rev-vdW-DF2": -0.34, "r²SCAN+rVV10": -0.37, "optB88-vdW": -0.3, "RPBE": -0.28}}, {"step": "2 I* → I2(g)", "note": "No minimum was found for I2*, whose pieces stand for it.", "rev-vdW-DF2": [5.36, 5.36, -40.8, -31.0, -24.1], "r²SCAN+rVV10": [5.94, 5.94, -46.9, -36.1, -28.5], "optB88-vdW": [5.31, 5.31, -40.2, -30.5, -23.7], "RPBE": [4.46, 4.46, -31.1, -23.0, -17.3], "log10_prefactor": 16.2}]}, {"dose": "H2", "sum": "2 H2(g) + 2 O* → 2 H2O(g)", "steps": [{"step": "H2(g) → H2*", "times": "2", "rev-vdW-DF2": [-0.44, 0.0, 5.8, 5.7, 5.7], "r²SCAN+rVV10": [-0.57, 0.0, 5.8, 5.7, 5.7], "optB88-vdW": [-0.41, 0.0, 5.8, 5.7, 5.7], "RPBE": [-0.27, 0.0, 5.8, 5.7, 5.7]}, {"step": "H2* → 2 H*", "times": "2", "rev-vdW-DF2": [-1.09, 0.04, 13.0, 13.1, 13.1], "r²SCAN+rVV10": [-1.22, 0.01, 13.0, 13.1, 13.1], "optB88-vdW": [-1.1, 0.05, 13.0, 13.1, 13.1], "RPBE": [-1.1, 0.03, 13.0, 13.1, 13.1], "bonds_at_the_saddle": "H–H 1.11 Å", "log10_prefactor": 13.4}, {"step": "H* + O* → OH*", "times": "4", "rev-vdW-DF2": [0.78, 1.6, -3.4, -0.5, 1.6], "r²SCAN+rVV10": [0.85, 1.74, -5.0, -1.8, 0.5], "optB88-vdW": [0.78, 1.66, -4.1, -1.1, 1.1], "RPBE": [0.66, 1.68, -4.3, -1.2, 1.0], "bonds_at_the_saddle": "O–H 1.29 Å", "log10_prefactor": 13.6}, {"step": "2 OH* → H2O* + O*", "times": "2", "note": "Its lowest proposed path had no saddle. Any further barrier is the height of a pose on that path over the lowest one.", "rev-vdW-DF2": [0.94, 0.94, 3.2, 4.7, 5.8], "r²SCAN+rVV10": [1.05, 1.05, 2.0, 3.7, 4.9], "optB88-vdW": [0.99, 0.99, 2.7, 4.3, 5.4], "RPBE": [1.0, 1.23, -0.4, 1.7, 3.2], "log10_prefactor": 13.0}, {"step": "H2O* → H2O(g)", "times": "2", "rev-vdW-DF2": [0.85, 0.85, 6.8, 8.2, 9.1], "r²SCAN+rVV10": [0.98, 0.98, 5.4, 7.1, 8.2], "optB88-vdW": [0.85, 0.85, 6.8, 8.2, 9.2], "RPBE": [0.47, 0.47, 10.8, 11.5, 12.0], "log10_prefactor": 15.7}]}]}, "competing_reactions": {"fastest_steps_of_each_reactant_and_ligand": {"MoO2I2*": [{"step": "MoO2I2* → MoO2I* + I*, with no saddle by assumption", "values": "as above"}, {"step": "MoO2I2* → MoO2I* + I*", "rev-vdW-DF2": [-0.19, 0.19, 10.7, 11.1, 11.3], "r²SCAN+rVV10": [-0.22, 0.18, 10.9, 11.2, 11.4], "optB88-vdW": [-0.2, 0.2, 10.6, 11.0, 11.3], "RPBE": [-0.24, 0.15, 11.2, 11.4, 11.6], "bonds_at_the_saddle": "Mo–I 3.27 Å", "log10_prefactor": 12.8}, {"step": "MoO2I2* → MoOI2* + O*", "note": "In DFT further bonds parted beyond its top.", "rev-vdW-DF2": [-0.68, 0.19, 10.5, 10.8, 11.1], "r²SCAN+rVV10": [-0.75, 0.18, 10.6, 11.0, 11.2], "optB88-vdW": [-0.67, 0.15, 10.9, 11.2, 11.4], "RPBE": [-0.84, 0.09, 11.6, 11.8, 11.9], "bonds_at_the_saddle": "Mo–O 2.37 Å", "log10_prefactor": 12.5}, {"step": "MoO2I2* → MoO2I2(g)", "rev-vdW-DF2": [7.06, 7.06, -56.3, -43.4, -34.3], "r²SCAN+rVV10": [7.81, 7.81, -64.3, -50.0, -39.9], "optB88-vdW": [6.9, 6.9, -54.6, -41.9, -33.0], "RPBE": [4.81, 4.81, -32.3, -23.5, -17.4], "log10_prefactor": 18.7}], "H2*": [{"step": "H2* → 2 H*", "values": "as above"}, {"step": "H2* → H2(g)", "rev-vdW-DF2": [0.44, 0.44, 10.3, 11.0, 11.5], "r²SCAN+rVV10": [0.57, 0.57, 8.9, 9.9, 10.5], "optB88-vdW": [0.41, 0.41, 10.6, 11.3, 11.8], "RPBE": [0.27, 0.27, 12.1, 12.5, 12.8], "log10_prefactor": 14.9}, {"step": "H2* + O* → OH* + H*", "rev-vdW-DF2": [-0.31, 0.92, 3.4, 5.0, 6.2], "r²SCAN+rVV10": [-0.37, 0.96, 3.0, 4.7, 5.9], "optB88-vdW": [-0.32, 0.94, 3.2, 4.9, 6.1], "RPBE": [-0.44, 0.8, 4.7, 6.1, 7.1], "bonds_at_the_saddle": "H–H 1.08 Å, H–O 1.27 Å", "log10_prefactor": 13.1}]}, "the_precursor_alone": {"about": "One dose and purge of the precursor on the clean face at 400 °C, in rev-vdW-DF2's simulation.", "gases_given_off_less_taken_up_per_nm2": {"MoO2I2(g)": -10, "MoOI3(g)": 5.5, "I2(g)": 2.0, "MoI4(g)": 0.052, "I(g)": 0.015}, "left_on_each_nm2": {"O*": 15}, "doubt": "For its gases to leave at 400 °C, the model's crowding has to weaken their binding: MoOI3's by at least 4.7 eV and I2's by at least 3.1 eV. On a real face they may stay, or react in another way.", "one_of_its_routes": "MoO2I2(g) → 1/3 Mo(s) + 2/3 MoOI3(g) + 4/3 O*", "steps": [{"step": "MoO2I2(g) → MoO2I2*", "values": "as above"}, {"step": "MoO2I2* → MoOI2* + O*", "times": "2/3", "values": "as above"}, {"step": "MoO2I2* → MoO2I* + I*, with no saddle by assumption", "times": "1/3", "values": "as above"}, {"step": "MoO2I* → MoO2* + I*", "times": "1/3", "values": "as above"}, {"step": "MoOI2* + I* → MoOI3*", "times": "2/3", "rev-vdW-DF2": [0.93, 0.96, 1.7, 3.5, 4.8], "r²SCAN+rVV10": [1.02, 1.04, 0.8, 2.8, 4.1], "optB88-vdW": [0.85, 0.9, 2.4, 4.0, 5.2], "RPBE": [1.04, 1.08, 0.5, 2.5, 3.9], "bonds_at_the_saddle": "Mo–I 3.24 Å", "log10_prefactor": 12.0}, {"step": "MoOI3* → MoOI3(g)", "times": "2/3", "rev-vdW-DF2": [7.51, 7.51, -59.8, -46.0, -36.4], "r²SCAN+rVV10": [8.11, 8.11, -66.3, -51.4, -40.9], "optB88-vdW": [7.34, 7.34, -58.0, -44.6, -35.1], "RPBE": [5.24, 5.24, -35.6, -26.1, -19.4], "log10_prefactor": 20.0}, {"step": "MoO2* → MoO* + O*", "times": "1/3", "values": "as above"}, {"step": "MoO* → Mo(s) + O*, as at a kink, with no saddle by assumption", "times": "1/3", "values": "as above"}]}, "by_thermodynamics": {"about": "Each reactant's most favourable overall reaction by itself or with the film, whatever its rate, among the calculated solids and this network's gases, by rev-vdW-DF2's free energy at 300 °C.", "MoO2I2": {"reaction": "Mo(s) + MoO2I2(g) → MoI2(s) + MoO2(s)", "electronic energy, and free energy at 200, 300 and 400 °C with each gas at 1 bar, in eV": {"rev-vdW-DF2": [-2.69, -1.48, -1.24, -1.01], "r²SCAN+rVV10": [-3.13, -1.92, -1.68, -1.45], "optB88-vdW": [-2.95, -1.74, -1.5, -1.27], "RPBE": [-0.73, 0.47, 0.71, 0.95]}, "agreement": "The functionals disagree on the sign at 300 °C, where they differ by up to 2.39 eV, or 186% of its mean size."}, "H2": "none"}, "decomposition_in_the_gas": {"method": "Single points in Gaussian bases in our DFT code, on PBE0-D3(BJ) structures, for the single steps that a search with the learned potential OrbMol-v2 found likeliest. Saddles have transition-state theory's rates, and bonds that break without one a ceiling, from rejoining at every collision. The rates are for 10 Pa of the vapour in 100 Pa of N2, and are forward ones alone, so less is lost where the products rejoin. Surfaces, chains and routes of several steps aren't counted, and can be far faster. Against 5 measured rates of silanes' and aluminium alkyls' eliminations at high pressure, the rates were off by a mean factor of 18.1 in ωB97M-V, 19.8 in PBE0-D3(BJ) and 86.0 in r²SCAN-D4. As free-energy barriers, in ωB97M-V, 8 differences between them of over 0.2 eV (0.68 on average) were 29% off, and 100% had the right sign. So ωB97M-V missed our pass mark (tenfold, with differences under 50% off and 85% right in sign). No transition metal's rate was checked, nor the slowing at low pressure. These rates aren't in the simulation.", "MoO2I2": {"fastest_at_400_°C": "MoO2I2 → MoO2I + I", "log10 of a ceiling on the calculated channels' forward rate per second at 200, 300 and 400 °C": {"ωB97M-V": [-12.8, -8.4, -5.3], "PBE0-D3(BJ)": [-15.4, -10.5, -7.0], "r²SCAN-D4": [-16.6, -11.4, -7.8], "ωB97M(2)": [-16.1, -11.0, -7.5], "CCSD(T)": [-15.3, -10.3, -6.9]}}, "H2": {"fastest_at_400_°C": "H2 → 2 H", "log10 of a ceiling on the calculated channels' forward rate per second at 200, 300 and 400 °C": {"ωB97M-V": [-39.8, -31.6, -25.8], "PBE0-D3(BJ)": [-38.0, -30.1, -24.5], "r²SCAN-D4": [-39.4, -31.3, -25.6], "ωB97M(2)": [-39.8, -31.6, -25.8], "CCSD(T)": [-40.2, -31.9, -26.1]}}}}, "simulated_growth": {"about": "Simulated every 25 °C. Growth is the metal's atoms a nm² in the last cycle, and counts from 0.15. It's unlimited, as in chemical vapour deposition, if it's over 30 or if a dose of the precursor by itself still deposits over a quarter as much after 200 to 1,900 s of it, on the shared steps, which lack any traps or routes that this cycle's add. That deposit may then still be changing, by tenfold or more. What one reactant deposits otherwise is named at about that share, and etching is a net loss of the metal. Such rates assume an endless supply of gas. Self-limited growth needn't be saturated, since the cycle may clear the residues that stop a reactant by itself. A window is where growth is self-limited, the metal's share of the deposit is within 9 at.% of the film's, the precursor doesn't go on depositing with its residues, and no foreign solid is named. One is named only if it's favoured at the end of every dose (in unlimited growth, of the precursor's), among the elements and the incomplete set of compounds, nearly all binary, that were calculated. The face also has to hold over one atom a nm² of each of its foreign elements, even if only in whole ligands, so a solid may be favoured within a window too. Of several, the one that gains most for each of its atoms is named, though another may be more stable. All four functionals put every checked deposition from a halide, a carbonyl or RuO4 too far uphill, by about half of its enthalpy's mean size, so a lack of growth, or etching, may be false even where they agree.", "doubt": "In the model all sites are alike, and each fragment and top has the best place that was found, so on this face every site can act as the step's edge, and the terraces have no paths of their own. MoO3 or MoOI2 leaves as fast as its vapour pressure in the model allows at 650 °C in rev-vdW-DF2; 400 to 425 °C in r²SCAN+rVV10. That rate is an upper bound, and the pressure can be several powers of ten off, so any etching, onset or end of growth there is unsure. In rev-vdW-DF2 MoO2I2's dose is over 10,000 times its vapour pressure at 50 to 75 °C, so it would probably just condense there. The model doesn't let it, so any growth there may be false. Near or below the simulated amounts of O*, DFT's layers rebuild the face or react, so their saturation is unsure, and a real face may go on reacting.", "rev-vdW-DF2": {"outcomes": {"50 to 225 °C": "no growth of Mo, with solid MoO2 favoured", "250 to 325 °C": "no growth of Mo, with solid MoO2 favoured; the precursor by itself deposits more if its residues can form MoO2", "350 to 425 °C": "no growth of Mo, with solid MoO2 favoured", "450 to 575 °C": "self-limited growth, with solid MoO2 favoured", "600 to 650 °C": "self-limited growth"}, "°C": [100, 150, 200, 250, 300, 350, 400], "Mo in a cycle": [0, 0, 0.023, 0, 0.0053, 0.021, 0.061], "Mo from the precursor alone": [0, 0, 0.023, 0.027, 0, 0, 0], "the same if its residues can form solids": [0, 0, 0.024, 0.36, 1.1, 0.02, 0], "still_changing_in_the_last_cycle": "200 °C", "earlier_cycles_that_did_grow_where_the_last_doesn't,_if_ten_or_more": {"225 °C": 16}, "at_400_°C_where_the_cycles_give_no_growth": {"left_on_each_nm2": {"O*": 15}, "most_limiting_step": "2 OH* → H2O* + O*, in the dose and purge of H2. Its barrier on the bare face is 0.94 eV. Made ten times faster both ways, it raises the growth a few cycles later from 0.061 to 0.29, the most of 9 tried that pile up no residue. Over the last 20 of 200 more cycles the mean growth is 0.29 with that haste, and 0.061 without."}}, "r²SCAN+rVV10": {"outcomes": {"50 to 500 °C": "no growth of Mo, with solid MoO2 favoured", "525 to 625 °C": "self-limited growth, with solid MoO2 favoured", "650 °C": "self-limited growth"}, "°C": [100, 150, 200, 250, 300, 350, 400], "Mo in a cycle": [0, 0, 0, 0, 0, 0.026, 0.064], "Mo from the precursor alone": [0, 0, 0, 0.029, 0, 0, 0], "at_400_°C_where_the_cycles_give_no_growth": {"left_on_each_nm2": {"O*": 16}, "most_limiting_step": "2 OH* → H2O* + O*, in the dose and purge of H2. Its barrier on the bare face is 1.05 eV. Made ten times faster both ways, it raises the growth a few cycles later from 0.064 to 0.53, the most of 11 tried that pile up no residue. Over the last 20 of 200 more cycles the mean growth is 0.53 with that haste, and 0.064 without."}}, "optB88-vdW": {"outcomes": {"50 to 225 °C": "no growth of Mo, with solid MoO2 favoured", "250 to 350 °C": "no growth of Mo, with solid MoO2 favoured; the precursor by itself deposits more if its residues can form MoO2", "375 to 475 °C": "no growth of Mo, with solid MoO2 favoured", "500 to 650 °C": "self-limited growth, with solid MoO2 favoured"}, "°C": [100, 150, 200, 250, 300, 350, 400], "Mo in a cycle": [0, 0, 0.015, 0, 0, 0.0082, 0.025], "Mo from the precursor alone": [0, 0, 0.028, 0.027, 0, 0, 0], "the same if its residues can form solids": [0, 0.035, 0.023, 0.29, 1.1, 0.74, 0.0093], "still_changing_in_the_last_cycle": "200 °C", "earlier_cycles_that_did_grow_where_the_last_doesn't,_if_ten_or_more": {"225 °C": 13}, "at_400_°C_where_the_cycles_give_no_growth": {"left_on_each_nm2": {"O*": 16}, "most_limiting_step": "2 OH* → H2O* + O*, in the dose and purge of H2. Its barrier on the bare face is 0.99 eV. Made ten times faster both ways, it raises the growth a few cycles later from 0.025 to 0.21, the most of 6 tried that pile up no residue. Over the last 20 of 200 more cycles the mean growth is 0.21 with that haste, and 0.025 without."}}, "RPBE": {"outcomes": {"50 to 500 °C": "no growth of Mo", "525 to 550 °C": "etching", "575 to 650 °C": "the equations couldn't be integrated"}, "°C": [100, 150, 200, 250, 300, 350, 400], "Mo in a cycle": [0, 0, 0, 0, 0, 0, 0], "Mo from the precursor alone": [0, 0, 0, 0, 0, 0, -0.0052], "at_400_°C_where_the_cycles_give_no_growth": {"left_on_each_nm2": {"MoO3*": 3.4, "O*": 2.8}}}, "rev-vdW-DF2, if every adsorbate crowds every other": {"50 to 225 °C": "no growth of Mo, with solid MoO2 favoured", "250 to 325 °C": "no growth of Mo, with solid MoO2 favoured; the precursor by itself deposits more if its residues can form MoO2", "350 to 450 °C": "no growth of Mo, with solid MoO2 favoured", "475 to 600 °C": "self-limited growth, with solid MoO2 favoured", "625 to 650 °C": "self-limited growth"}, "rev-vdW-DF2, if a metal atom can join or leave the film with one halogen, as at a kink": {"50 to 225 °C": "no growth of Mo, with solid MoO2 favoured", "250 to 325 °C": "no growth of Mo, with solid MoO2 favoured; the precursor by itself deposits more if its residues can form MoO2", "350 to 425 °C": "no growth of Mo, with solid MoO2 favoured", "450 to 575 °C": "self-limited growth, with solid MoO2 favoured", "600 to 650 °C": "self-limited growth"}}, "one_simulated_cycle": {"about": "Cycle 4 of rev-vdW-DF2's simulation at 450 °C, on each nm². Only the largest amounts are given.", "doses": [{"dose": "MoO2I2", "gases_given_off_less_taken_up": {"MoO2I2(g)": -0.17, "I2(g)": 0.13, "I(g)": 0.046, "MoOI2(g)": 0.009}, "left_after_its_purge": {"O*": 15}}, {"dose": "H2", "gases_given_off_less_taken_up": {"H2(g)": -0.32, "H2O(g)": 0.32}, "left_after_its_purge": {"O*": 15}}]}, "simulated_window_up_to_400_°C": {"rev-vdW-DF2": "none", "r²SCAN+rVV10": "none", "optB88-vdW": "none", "RPBE": "none", "agreement": "No functional has one.", "rev-vdW-DF2, if every adsorbate crowds every other": "none", "rev-vdW-DF2, if the steps whose tops weren't found have no barrier": "none", "rev-vdW-DF2, if a metal atom can join or leave the film with one halogen, as at a kink": "none"}}